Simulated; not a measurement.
{"fragment": "H", "formula": "H", "covered_by": "I*, 3 in the cell, or 3.0 a nm²", "face": "Rh(111)", "about": "Part of a network of reactions for the thermal atomic layer deposition of Rh on itself. The slab was cut from the crystal at rev-vdW-DF2's lattice (a = 3.811 Å), and is 6.6 Å thick, with its lowest 50% of atoms held. In rev-vdW-DF2's tests of this slab with Cl, CO and an adatom, a finer k-mesh than the energies' moved an energy of adsorption by up to 0.01 eV (0.6%), a wider cell (where the site was the same) by 0.04 eV (2.1%), and more held layers by 0.06 eV (3.0%), where the percentages are of those energies' mean size. The clean slab has no moment in rev-vdW-DF2, but r²SCAN+rVV10 has a magnetic state that is 3 meV an atom lower, which isn't used.", "method": "Plane-wave PAW DFT in our DFT code. rev-vdW-DF2 made the structures and vibrations, from starts that learned potentials proposed, and r²SCAN+rVV10, optB88-vdW and RPBE are single points on those structures. optB88-vdW is close kin to rev-vdW-DF2, so their agreement shows little. RPBE has no dispersion, so it binds large fragments too weakly, to the slab and to each other. A star marks what is adsorbed. Energies are electronic, with no zero-point energy unless they say so. PET-MAD ran with D3 dispersion. The slab is Rh64, with its lowest 32 atoms held, in a cell of 1.01 nm² by 22.5 Å, with a dipole correction. Its k-mesh is 2×2 shifted for structures and 3×3 shifted for energies, which are extrapolated from a Gaussian smearing of 0.2 eV. Each energy had a search for lower electronic states. rev-vdW-DF2's also tested for a magnet, and the other methods have spin only where it found one. In a bond or a structure the slab's atoms are marked (s) and the layer's (l), and z is from the slab's highest atom under the layer alone. Atoms count as bonded within 1.22 times the sum of their covalent radii plus 0.1 Å, and hollows of different stacking aren't told apart. Wavenumbers are with the slab held still, so by the reduced mass the stretch of a bond to one of its atoms is too low, by up to about half where that atom is much the lighter. The layer is held still too, so the stretch of a heavy atom's bond to one of its light atoms can be several times too low. The layer's copies are spectators, and whatever the equation names is added to them. Every structure has that same count, which stay whole on the slab but are arranged anew, and its energy is taken against the layer alone, as its own search arranged it, which needn't be the lowest way. What is added can squeeze the spectators into the rest of a small cell, which can cost more than on a wide face at this coverage. Only a metal atom that is added, bare or in a complex, may bond to spectators, and not if one of its ligands is their like. Any other bond to one counts as another species, and so as another step. Whether such a layer would form, or last at a process's temperature, isn't tested here.", "the_layer_alone_in_rev-vdW-DF2": {"copies_by_their_bonds": {"I to 3 Rh": 3}}, "known_errors": ["Against 9 binding energies of H, O and small molecules on Ru, Rh and Ir, derived from measurements, the mean absolute error was 0.33 eV (29% of the mean size) in rev-vdW-DF2, 0.49 (43%) in r²SCAN+rVV10, 0.33 (29%) in optB88-vdW and 0.29 (25%) in RPBE. In rev-vdW-DF2, all of them were too strong. RPBE's error is mostly that of NH₃ and two alkanes, which it binds too weakly or not at all. In rev-vdW-DF2, 7 differences between them of over 0.2 eV (0.61 on average) were 25% off, and 100% had the right sign. So rev-vdW-DF2 missed our pass mark (0.2 eV and 25%, with differences under 50% off and 85% right in sign). Trends between faces are barely tested. No measured case had a halogen, a precursor or a large ligand, or was on Mo or a compound.", "That check is of clean faces. Among spectators only two values were checked, water's binding among O on Ru and CO's barrier to burning among O on Rh (with 0.44 of a layer, against the measured 0.5), and the mean absolute error was 0.18 eV (20% of the mean size) in rev-vdW-DF2, 0.33 (37%) in r²SCAN+rVV10, 0.18 (21%) in optB88-vdW and 0.27 (30%) in RPBE. These are too few for a pass.", "A lower arrangement may exist. A fragment that is no step's reactant has seldom had such a start.", "Of 161 random states and tops on covered faces, a search twice as long from another seed found one lower by over 0.1 eV for 29 (18%), by 1.12 eV at most, and only a higher one for 25. It found one for 1 of the 2 that had none.", "In 14 random cases with no spin in the narrower cells, VASP's r²SCAN+rVV10 gave the saddles' heights over their two ends within 0.008 eV of this program's on average (1.0% of their mean size), and 0.04 eV at worst."], "search": "The learned potential PET-MAD relaxed 56 starts, and then 32 changes to the lowest. Another learned potential relaxed the lowest again. DFT relaxed 4 of the proposed structures.", "reaction": "0.5 H2(g) → H*", "its_energy_eV": {"covered": {"rev-vdW-DF2": -0.49, "r²SCAN+rVV10": -0.59, "optB88-vdW": -0.43, "RPBE": -0.35, "range": "0.24 eV, 52% of their mean size (0.16 eV without RPBE)", "signs": "agree"}, "clean": {"rev-vdW-DF2": -0.52, "r²SCAN+rVV10": -0.64, "optB88-vdW": -0.46, "RPBE": -0.37}}, "rise_from_the_clean_face_eV": {"rev-vdW-DF2": 0.03, "r²SCAN+rVV10": 0.04, "optB88-vdW": 0.03, "RPBE": 0.03, "range": "0.01 eV, of values near zero (0.01 eV without RPBE)", "signs": "too near zero to tell"}, "in_rev-vdW-DF2": {"bonded": "H to 3 Rh", "bonded_on_the_clean_face": "H to 3 Rh", "bonds_to_the_slab_Å": {"H1–Rh(s)": [1.85, 1.85, 1.85]}, "bader_charge_e": -0.17, "work_function_eV": {"the_layer_alone": 4.59, "with_it": 4.6}, "wavenumbers_cm-1": "743 765 1102", "to_the_nearest_spectators_Å": ["H1–I(l) 5.51", "H1–I(l) 5.51", "H1–I(l) 5.52"], "structure_Å": "H1 0.00 0.00 0.97; Rh(s) 0.00 -1.57 -0.02; Rh(s) -1.36 0.78 -0.02; Rh(s) 1.36 0.78 -0.02; I(l) 5.38 0.01 2.14; I(l) 2.68 -4.67 2.14; I(l) -2.70 -4.67 2.15"}, "run_times": ["a search for a fragment's layers with the learned potential PET-MAD (74 atoms): 710 s on 16 vCPUs (AMD EPYC).", "anneals by molecular dynamics, and relaxations with a learned potential, and not DFT (67 atoms): 91 s on one shared H100.", "relaxations with a learned potential, and not DFT, 2 runs (67 to 68 atoms): 1 s each on one shared H100.", "rev-vdW-DF2 relaxation of a slab in our DFT code, 8 runs (67 to 68 atoms): 32 to 67 s each on 16 vCPUs (AMD EPYC, Intel Xeon).", "rev-vdW-DF2 single point on a slab in our DFT code, with a search for lower electronic states, 3 runs (67 to 68 atoms): 73 to 310 s each on 16 vCPUs (AMD EPYC, Intel Xeon).", "a search for a fragment's poses with the learned potential PET-MAD (65 atoms): 43 s on 16 vCPUs (AMD EPYC).", "a search for a fragment's poses among spectators with the learned potential PET-MAD (68 atoms): 97 s on 16 vCPUs (AMD EPYC).", "r²SCAN+rVV10 single point on a slab in our DFT code, with a search for lower electronic states, 2 runs (67 to 68 atoms): 119 to 124 s each on 16 vCPUs (AMD EPYC).", "optB88-vdW single point on a slab in our DFT code, with a search for lower electronic states, 2 runs (67 to 68 atoms): 34 to 153 s each on 16 vCPUs (AMD EPYC, Intel Xeon).", "RPBE single point on a slab in our DFT code, with a search for lower electronic states, 2 runs (67 to 68 atoms): 30 to 33 s each on 16 vCPUs (AMD EPYC).", "rev-vdW-DF2 force constants of an adsorbate by finite differences in our DFT code (68 atoms): 82 s on 16 vCPUs (AMD EPYC)."]}